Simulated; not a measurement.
{"series": "on α-cristobalite SiO₂(101) with 4.9 single silanols per nm²: first SiMe₂(NMe₂)₂ binds at O–H and loses NMe₂ as HNMe₂; and in this step the radical OH takes a hydrogen from the grafted group's L", "what_changes": "which ligand L reacts", "about": "These values are gathered from the members' own records, and the series may have further members that aren't given here. A pair of members is compared in the methods that have both. The methods disagree on it if two put it in opposite orders, each by more than any stated margin, and it's otherwise too close to tell if one is within that margin. Signs are counted likewise. A percentage is null where the mean size is within the margin. Agreement between methods doesn't show that they're right.", "quantities": [{"quantity": "the largest rise on the whole way from the reactants to the products, any desorption included, in eV", "methods_and_checks": ["Plane-wave PAW DFT on slabs in the DFT code, with no zero-point terms. A learned potential proposed the structures, r²SCAN+rVV10 converged them, and any other method is a single point on those. This sort of step hasn't been checked against measurements. Where 17 of our saddles' energies from the gas were set against experiments, mostly for small molecules on silicon and metals, r²SCAN+rVV10 was off by 0.38 eV on average (70% of their mean size), and too low in 16. On the same structures the error was 0.30 eV (55%) in rev-vdW-DF2, 0.28 eV (51%) in RPBE. RPBE has no dispersion term, so can put a state that dispersion binds, as it does a large adsorbed molecule, far too high. The methods' agreement is therefore also counted without it. A value “on a cluster” is a hybrid's on the slab, corrected to the named method on a cluster that is cut from it, and so isn't independent of that hybrid's."], "members": [{"member": "Me", "note": "No saddle was found. Its radical was aimed by rule, with no wider search.", "r²SCAN+rVV10": 0.17, "CCSD(T) on a cluster": 0.13, "HSE06-D3(BJ)": 0.14, "rev-vdW-DF2": 0.15, "RPBE": 0.0, "ωB97M-V": 0.14}, {"member": "NMe₂", "note": "No saddle was found. Its radical was aimed by rule, with no wider search.", "r²SCAN+rVV10": 0.26, "CCSD(T) on a cluster": 0.21, "HSE06-D3(BJ)": 0.24, "rev-vdW-DF2": 0.26, "RPBE": 0.13, "ωB97M-V": 0.23}], "agreement": {"margin": 0.03, "all methods but CCSD(T) on a cluster and RPBE": {"on_each_member's_sign": {"agree": 2, "disagree": 0}, "on_each_pair's_order": {"agree": 1, "disagree": 0}}, "all methods": {"on_each_member's_sign": {"agree": 1, "disagree": 0, "too_close_to_tell": 1}, "on_each_pair's_order": {"agree": 1, "disagree": 0}}, "HSE06-D3(BJ) against r²SCAN+rVV10": {"on_each_member's_sign": {"agree": 2, "disagree": 0}, "on_each_pair's_order": {"agree": 1, "disagree": 0}, "mean_difference": -0.025, "mean_absolute_difference_as_percent_of_the_mean_size": 11.6, "mean_absolute_difference_in_changes_between_members_as_percent_of_their_mean_size": 11.1}, "rev-vdW-DF2 against r²SCAN+rVV10": {"on_each_member's_sign": {"agree": 2, "disagree": 0}, "on_each_pair's_order": {"agree": 1, "disagree": 0}, "mean_difference": -0.01, "mean_absolute_difference_as_percent_of_the_mean_size": 4.7, "mean_absolute_difference_in_changes_between_members_as_percent_of_their_mean_size": 22.2}, "ωB97M-V against r²SCAN+rVV10": {"on_each_member's_sign": {"agree": 2, "disagree": 0}, "on_each_pair's_order": {"agree": 1, "disagree": 0}, "mean_difference": -0.03, "mean_absolute_difference_as_percent_of_the_mean_size": 14.0, "mean_absolute_difference_in_changes_between_members_as_percent_of_their_mean_size": 0.0}, "CCSD(T) on a cluster against r²SCAN+rVV10": {"on_each_member's_sign": {"agree": 2, "disagree": 0}, "on_each_pair's_order": {"agree": 1, "disagree": 0}, "mean_difference": -0.045, "mean_absolute_difference_as_percent_of_the_mean_size": 20.9, "mean_absolute_difference_in_changes_between_members_as_percent_of_their_mean_size": 11.1}, "RPBE against r²SCAN+rVV10": {"on_each_member's_sign": {"agree": 1, "disagree": 0, "too_close_to_tell": 1}, "on_each_pair's_order": {"agree": 1, "disagree": 0}, "mean_difference": -0.15, "mean_absolute_difference_as_percent_of_the_mean_size": 69.8, "mean_absolute_difference_in_changes_between_members_as_percent_of_their_mean_size": 44.4}}}, {"quantity": "the reaction energy, in eV", "methods_and_checks": ["Plane-wave PAW DFT on slabs in the DFT code, with no zero-point terms. A learned potential proposed the structures, r²SCAN+rVV10 converged them, and any other method is a single point on those. This sort of step hasn't been checked against measurements. Where 17 of our saddles' energies from the gas were set against experiments, mostly for small molecules on silicon and metals, r²SCAN+rVV10 was off by 0.38 eV on average (70% of their mean size), and too low in 16. On the same structures the error was 0.30 eV (55%) in rev-vdW-DF2, 0.28 eV (51%) in RPBE. RPBE has no dispersion term, so can put a state that dispersion binds, as it does a large adsorbed molecule, far too high. The methods' agreement is therefore also counted without it. A value “on a cluster” is a hybrid's on the slab, corrected to the named method on a cluster that is cut from it, and so isn't independent of that hybrid's."], "members": [{"member": "Me", "note": "Its radical was aimed by rule, with no wider search.", "r²SCAN+rVV10": -0.75, "CCSD(T) on a cluster": -0.72, "HSE06-D3(BJ)": -0.7, "rev-vdW-DF2": -0.82, "RPBE": -0.77, "ωB97M-V": -0.67}, {"member": "NMe₂", "note": "Its radical was aimed by rule, with no wider search.", "r²SCAN+rVV10": -1.06, "CCSD(T) on a cluster": -1.02, "HSE06-D3(BJ)": -1.03, "rev-vdW-DF2": -1.17, "RPBE": -1.15, "ωB97M-V": -1.03}], "agreement": {"margin": 0.03, "all methods but CCSD(T) on a cluster and RPBE": {"on_each_member's_sign": {"agree": 2, "disagree": 0}, "on_each_pair's_order": {"agree": 1, "disagree": 0}}, "all methods": {"on_each_member's_sign": {"agree": 2, "disagree": 0}, "on_each_pair's_order": {"agree": 1, "disagree": 0}}, "HSE06-D3(BJ) against r²SCAN+rVV10": {"on_each_member's_sign": {"agree": 2, "disagree": 0}, "on_each_pair's_order": {"agree": 1, "disagree": 0}, "mean_difference": 0.04, "mean_absolute_difference_as_percent_of_the_mean_size": 4.4, "mean_absolute_difference_in_changes_between_members_as_percent_of_their_mean_size": 6.5}, "rev-vdW-DF2 against r²SCAN+rVV10": {"on_each_member's_sign": {"agree": 2, "disagree": 0}, "on_each_pair's_order": {"agree": 1, "disagree": 0}, "mean_difference": -0.09, "mean_absolute_difference_as_percent_of_the_mean_size": 9.9, "mean_absolute_difference_in_changes_between_members_as_percent_of_their_mean_size": 12.9}, "ωB97M-V against r²SCAN+rVV10": {"on_each_member's_sign": {"agree": 2, "disagree": 0}, "on_each_pair's_order": {"agree": 1, "disagree": 0}, "mean_difference": 0.055, "mean_absolute_difference_as_percent_of_the_mean_size": 6.1, "mean_absolute_difference_in_changes_between_members_as_percent_of_their_mean_size": 16.1}, "CCSD(T) on a cluster against r²SCAN+rVV10": {"on_each_member's_sign": {"agree": 2, "disagree": 0}, "on_each_pair's_order": {"agree": 1, "disagree": 0}, "mean_difference": 0.035, "mean_absolute_difference_as_percent_of_the_mean_size": 3.9, "mean_absolute_difference_in_changes_between_members_as_percent_of_their_mean_size": 3.2}, "RPBE against r²SCAN+rVV10": {"on_each_member's_sign": {"agree": 2, "disagree": 0}, "on_each_pair's_order": {"agree": 1, "disagree": 0}, "mean_difference": -0.055, "mean_absolute_difference_as_percent_of_the_mean_size": 6.1, "mean_absolute_difference_in_changes_between_members_as_percent_of_their_mean_size": 22.6}}}]}